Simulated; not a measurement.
{"formula": "Ca5Ni", "space_group": "Pnma", "property": "Bader charges", "method": {"name": "r²SCAN, with Bader's analysis of an all-electron density by linearised augmented plane waves (LAPW), on the structure that was relaxed by PAW", "program": "The DFT code, after a first analysis in the DFT code", "known_error": "LAPW is used since a first analysis by PAW showed a very flat density between the atoms. There a small change of the density can create, remove or multiply the electrons outside the atoms, and the DFT code warns that even a small error or strain can change an atom's charge by over 1 e. We give no figure for LAPW's own error, and these values are for one functional, one volume and one k-mesh, and for its default basis. A larger basis can still change or remove a faint maximum."}, "notes": ["Sites are numbered by element in the order of the structure's list, and are given only where an element's atoms differ by 0.05 e or more.", "A Bader charge is not an oxidation state: in a salt it's usually smaller, and in an alloy it also counts how the atoms share the space.", "Our own script averages the atoms' charges, and gives any maximum of the density on a bond between two like atoms of a non-metal or metalloid to those atoms.", "Electrons between the atoms, as in an electride, count as an atom's unless the density has a maximum there."], "values": {"mean_charges_e": {"Ca": 0.77, "Ni": -3.48}, "charges_of_unlike_sites_e": {"Ca1": 1.06, "Ca2": 0.96, "Ca3": 0.42}, "mean_basin_volumes_Å3": {"Ca": 27.5, "Ni": 64.2}, "electrons_outside_the_atoms_per_formula_unit": 0.35}, "structure": {"cell": {"a": 7.551, "b": 16.345, "c": 6.747}, "sites": [["Ca", "4c", 0.0898, 0.25, 0.1604], ["Ca", "8d", 0.0364, 0.6458, 0.3222], ["Ca", "8d", 0.1911, 0.5606, 0.8454], ["Ni", "4c", 0.2593, 0.25, 0.5381]], "relaxed_in": "r²SCAN", "starting_structure": "a calculated one from the Open Quantum Materials Database"}, "ground_state": {"method": "r²SCAN", "program": "dft", "energy_above_hull_meV_per_atom": null, "magnetic_order": null}, "notes_on_the_results": {"notes": ["The density has maxima away from the nuclei, whose 0.35 electrons per formula unit belong to no atom.", "Those maxima are faint: on the way to a nearby nucleus the density falls by at most 0.081%. The charges of a formula unit's atoms add up to the electrons outside the atoms, and so depend on them too.", "Without the faint maxima, the charge of one of Ca's sites would be about 0.13 e lower, by a rough estimate that shares each maximum equally among its nearest atoms.", "No other run in this record confirms LAPW's figures.", "The basins leave out 3% of the cell, where the density is under 0.001 electrons per bohr³ or belongs to no atom."]}, "run_times": {"this_property": ["r²SCAN single point with Bader charges (24 atoms, 120 k-points): 43 s on 16 vCPUs (AMD EPYC).", "r²SCAN all-electron LAPW single point with Bader charges (24 atoms, 120 k-points): 6.3 min on 4 vCPUs (Intel Xeon).", "Together these used 37 vCPU-minutes."]}}